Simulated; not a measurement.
{"formula": "Rb2Y2TiSe6", "space_group": "C2/m", "property": "effective masses", "method": {"name": "r²SCAN+rVV10 without spin–orbit coupling or phonons, as the bare bands' conductivity masses, averaged over each edge's carriers at 300 K", "program": "The DFT code and BoltzTraP2 26.3.1", "known_error": "In our tests against HSE06 with spin–orbit coupling, r²SCAN's mean masses were 8% off for the electrons of 12 semiconductors and 13% off for the holes of nine, which were mostly too light."}, "notes": ["A carrier's mass is the harmonic mean over directions.", "The distance to the next band is the least at one k-point, among the states within 0.1 eV of the edge.", "Coordinates of k are in the reciprocal axes of the conventional cell."], "caution": "The crystal's structure or ground state is in some doubt; see the notes after the results.", "structure": {"cell": {"a": 6.951, "b": 11.935, "c": 8.392, "beta": 106.99}, "sites": [["Rb", "4g", 0, 0.1737, 0], ["Y", "4h", 0, 0.3328, 0.5], ["Ti", "2c", 0, 0, 0.5], ["Se", "4i", 0.24, 0, 0.3116], ["Se", "8j", 0.2222, 0.1527, 0.6904]], "relaxed_in": "r²SCAN+rVV10", "starting_structure": "a calculated one from the Alexandria database"}, "values": {"electron_mass_mₑ": 2.2, "electron_masses_by_direction_mₑ": {"along b": 1.5, "at 2° from a": 1.7, "at 2° from the normal to the ab plane": 9.4}, "electron_density_of_states_mass_mₑ": 4.1, "effective_density_of_conduction_states_at_300_K_per_cm3": 2.1e+20, "conduction_bottom_at": "zone-boundary point k = (0, 1, 0)", "distance_to_the_next_conduction_band_eV": 0.06, "hole_mass_mₑ": 0.6, "hole_masses_by_direction_mₑ": {"along b": 0.34, "along a": 0.5, "normal to the ab plane": 12}, "hole_density_of_states_mass_mₑ": 1.2, "effective_density_of_valence_states_at_300_K_per_cm3": 3.3e+19, "valence_top_at": "Γ", "distance_to_the_next_valence_band_eV": 0.0}, "ground_state": {"method": "r²SCAN+rVV10", "program": "dft", "energy_above_hull_meV_per_atom": 49, "magnetic_order": "none"}, "notes_on_the_results": {"notes": ["The remaining notes are on the crystal's structure and ground state.", "At its size, the gap in r²SCAN+rVV10 is typically 20 to 40% too narrow, by our tests, and can be under half the real one."]}, "run_times": {"this_property": ["r²SCAN+rVV10 single point with band energies, 5 runs (11 atoms, 30 k-points): from 12 s (bands at 55 k-points) to 38 s (bands at 253 k-points) on 16 vCPUs (Intel Xeon), summing to 2.6 min.", "r²SCAN+rVV10 single point with band energies (11 atoms, 30 k-points, bands at 30 k-points): 20 s on 4 vCPUs (Intel Xeon).", "BoltzTraP2, band interpolation and Boltzmann transport (11 atoms, 5 bands, 595 irreducible k-points): 27 s on 4 vCPUs (Intel Xeon).", "Together these used 46 vCPU-minutes."]}}